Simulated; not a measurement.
{"formula": "SrCuAu", "space_group": "P-6m2", "property": "optical response and colour of a metal", "method": {"name": "r²SCAN", "program": "dft", "known_error": "In our tests on 21 metals, its reflectance near 633 nm missed the measured one by 4 percentage points in the median, but by 19 to 28 in copper, TiN and AuAl₂, and in an earlier test by 38 in VN."}, "notes": ["The spectrum is that of independent particles, without local fields or spin–orbit coupling. The free electrons' damping isn't calculated, but taken as 0.1 eV. The transitions between bands are smeared by 0.1 eV, and their lifetimes, which would smooth peaks and dips, are left out.", "A reflectance is a flat surface's at normal incidence, and the colour is that of its mirror reflection in daylight. They and ε are means over polarisations. The film is free-standing and has that mean ε, and the sunlight is AM1.5G. The sphere is far smaller than the wavelength, and a value for a range is a mean over photon energy. The dip is the lowest clear local minimum from 390 to 750 nm, and its place is only rough.", "r²SCAN puts the filled d bands of Cu and Au too high, so any transitions from them begin too low, in a true metal by some tenths of an eV.", "The lowest plasmon is taken as the first energy at which ε₁ rises through zero with an ε₂ under 2, or under 5 if that zero is sharp. The strongest peak of energy loss can lie far higher."], "values": {"unscreened_plasma_energy_of_free_electrons_eV": 5.13, "least_unscreened_plasma_energy_over_polarisations_eV": 4.08, "polarisation_of_plasmon_and_onset": "across c", "lowest_plasmon_eV": 7.73, "interband_onset_eV": null, "reflectance_percent": {"450 nm": 49, "550 nm": 48, "633 nm": 50, "650 nm": 49}, "permittivity_at_633_nm": {"ε1": -4.5, "ε2": 12}, "dip_in_reflectance": {"wavelength_nm": 500, "reflectance_percent": 43}, "interband_ε2": {"0.5 eV": 39, "0.75 eV": 24, "1 eV": 8.1, "1.25 eV": 6.0, "1.5 eV": 16, "2 eV": 11, "3 eV": 8.1, "5 eV": 3.5}, "plasmonic_quality_−ε1/ε2_at_633_nm": 0.37, "colour_CIELAB": {"L*": 75, "a*": 4, "b*": 0, "C*": 4}, "sunlight_absorbed_by_an_opaque_piece_percent": 42, "daylight_through_a_10_nm_film_percent": 42, "width_of_hyperbolic_range_eV": 0.0, "absorption_of_a_small_sphere_in_water_um2_per_um3": {"400 to 700 nm": 22, "700 to 1350 nm": 12}, "mean_interband_ε2_from_800_to_2500_nm": 17}, "structure": {"cell": {"a": 4.451, "c": 4.153}, "sites": [["Sr", "1a", 0, 0, 0], ["Cu", "1d", "1/3", "2/3", 0.5], ["Au", "1f", "2/3", "1/3", 0.5]], "relaxed_in": "r²SCAN", "starting_structure": "a calculated one from the Alexandria database"}, "ground_state": {"method": "r²SCAN", "program": "dft", "energy_above_hull_meV_per_atom": 63, "magnetic_order": "none"}, "notes_on_the_results": {"notes": ["The free electrons' plasma energy is 5.13 eV (5.6 across c and 4.1 along c). The plasmon is given for light polarised across c, where the crystal conducts best. That polarisation's ε₁ first rises through zero at 1.34 eV, but with an ε₂ of 12 that is too damped to count as a plasmon. The lowest zero that is sharp, or has little loss, is the plasmon at 7.73 eV. By axis, the lowest plasmons are: 7.73 eV (a zero at 1.34 eV is too damped) across c and 1.65 eV along c.", "Up to 8 eV, the mean ε₂ of the transitions between bands has local peaks of 42 at 0.6 eV, 16 at 1.6 eV and 11 at 2.6 eV. For light polarised across c, the ε₂ of the transitions between bands is already over 1 at 0.3 eV, the lowest energy that is looked at, so no onset is given. A clear window, in which it stays under 1 just above the plasmon, is looked for only where the plasmon lies under 5 eV.", "At 633 nm, by axis, ε is −8.7 + 16i across c and 4.0 + 5.2i along c. Depending on the polarisation, it reflects 63% across c and 24% along c, a contrast of 39 points.", "Between 0.5 and 5 eV, a small sphere of it in water absorbs with its most prominent peak at 4.40 eV, where its cross-section for each volume is 105 μm² per μm³ and ε is −2.2 + 2.9i for the polarisation that absorbs most. The sphere's plasmon needs ε₁ near −3.5 and a small ε₂.", "From 4.61 eV to 6.65 eV, ε₁ is negative for one polarisation and positive for another, and that is the widest of several such stretches. But to count as hyperbolic it has to be larger in size than ε₂ in both, and no such range is 0.05 eV wide. Within that stretch it comes nearest at 6.48 eV, where ε is −0.54 + 2.2i across c and 0.73 + 3.8i along c."]}, "run_times": {"this_property": ["r²SCAN single point with independent-particle optics (3 atoms, 1,100 k-points, 51 bands, k·p interpolation between the k-points): 27 s on 4 vCPUs (AMD EPYC)."]}}